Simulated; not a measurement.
{"formula": "La2CrO2Se2", "space_group": "P-1", "property": "effective masses", "method": {"name": "r²SCAN without spin–orbit coupling or phonons, as the bare bands' conductivity masses, averaged over each edge's carriers at 300 K", "program": "The DFT code and BoltzTraP2 26.3.1", "known_error": "We have no test on magnets, whose masses depend strongly on the functional."}, "notes": ["A carrier's mass is the harmonic mean over directions.", "The distance to the next band is the least at one k-point, among the states within 0.1 eV of the edge.", "The moments are held in their order, which a real crystal may have lost at 300 K. Another order, even of nearly the same energy, can halve or double a heavy mass.", "The remaining notes are on the crystal's structure and ground state.", "r²SCAN can choose the wrong magnetic order, or give one to a crystal that really has none.", "r²SCAN puts the magnetic metals Cr, Fe and Co too low in energy beside many of their compounds, so this crystal's energy above the hull may be too high."], "caution": "Some of these results are doubtful; see the notes after them.", "structure": {"cell": {"a": 3.992, "b": 6.1, "c": 6.68, "alpha": 68.43, "beta": 74.63, "gamma": 71.09}, "sites": [["La", "2i", 0.2061, 0.3548, 0.2552], ["Cr", "1a", 0, 0, 0], ["O", "2i", 0.1905, 0.691, 0.9206], ["Se", "2i", 0.4042, 0.7988, 0.3146]], "relaxed_in": "r²SCAN", "starting_structure": "a calculated one from the Open Quantum Materials Database"}, "values": {"electron_mass_mₑ": 1.5, "electron_masses_by_direction_mₑ": {"at 20° from [1−10]": 1.1, "at 23° from [10−1]": 1.7, "at 5° from [111]": 2.2}, "electron_density_of_states_mass_mₑ": 2.2, "effective_density_of_conduction_states_at_300_K_per_cm3": 8.4e+19, "distance_to_the_next_conduction_band_of_its_spin_eV": 0.36, "hole_mass_mₑ": 2.8, "hole_masses_by_direction_mₑ": {"at 3° from a": 1.1, "at 19° from [01−1]": 12, "at 12° from [1−1−1]": 16}, "hole_density_of_states_mass_mₑ": 4.5, "effective_density_of_valence_states_at_300_K_per_cm3": 2.4e+20, "distance_to_the_next_valence_band_of_its_spin_eV": 0.78}, "ground_state": {"method": "r²SCAN", "program": "dft", "energy_above_hull_meV_per_atom": 7, "magnetic_order": "antiferromagnetic"}, "notes_on_the_results": {"notes": ["The gap of these bands, 0.94 eV, is well under HSE06's, 2.08, but HSE06 can overstate the gaps of such compounds, so either may be the nearer.", "The magnetic cell is twice as large as the crystal's primitive cell. That folds the bands, so the next band can be the same one, brought from another wavevector.", "The remaining notes are on the crystal's structure and ground state.", "The crystal's relaxation began in space group C2/m with 7 atoms in the primitive cell, and didn't keep that symmetry.", "The pattern of the opposed spins is in doubt, since the order that was lowest in rougher runs seems to lack a change of structure by which the ground state gained.", "Without a U, the gap in r²SCAN of a compound with moments on an open d shell can be several times too narrow."]}, "run_times": {"this_property": ["r²SCAN single point with band energies, 6 runs (14 atoms, 180 k-points, spin-polarised): from 17 s (bands at 1 k-point) to 70 s (bands at 288 k-points) on 16 vCPUs (AMD EPYC), summing to 4.9 min.", "BoltzTraP2, band interpolation and Boltzmann transport (14 atoms, 6 bands, 627 irreducible k-points): 6 s on 4 vCPUs (AMD EPYC).", "Together these used 78 vCPU-minutes."]}}